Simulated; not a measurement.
{"property": "how strain changes a point defect's energies", "host": "WC-type TaN", "formula": "TaN", "defect": "Ti on a site of Ta", "symbol": "Ti_Ta", "method": "Plane-wave PAW DFT, in a supercell of 96 sites with 5×5×4 k-points, Methfessel–Paxton smearing of 0.2 eV and the defect's own symmetry, at 0 K and without vibrations, dispersion or spin–orbit coupling. It started on that site and was rattled and relaxed, and no other site was searched. PBEsol relaxed the atoms to 0.005 eV/Å without strain, and to 0.01 at each strain of the series. r²SCAN and RPBE each moved the atoms again, without strain. Each method has its own lattice and elastic constants, and its cutoff's middle is 510 eV in PBEsol, 570 eV in r²SCAN and 510 eV in RPBE. Each relaxed cell was searched for lower electronic states of that symmetry. A strained one starts from the unstrained structure and magnetic order, so another form may come lower under strain. Dipoles come from the stress less the perfect supercell's, averaged over the defect's own symmetry.", "known_error": "On about 4×4×4 k-points the main method (PBEsol, or RPBE in Fe, Co and Ni) missed 63 measured volumes of solutes and vacancies in elemental metals by just over 25% of their mean size on average, with every clear sign right, which narrowly fails a mark that was set beforehand. It was worst in iron and for both vacancies that were checked, whose contractions came out about twice the measured ones. No compound was checked. The series' departures from straight lines depend on the k-mesh, and are unsure.", "definitions": "Strain and stress are positive in tension. The conventional cell's a lies along x and its b in the plane of x and y, and tensors are listed as xx, yy, zz, yz, xz and xy. The elastic dipole is minus the formation energy's slope in the strain, with the atoms' chemical potentials fixed. The relaxation volume is that energy's slope in the pressure, where 1 Å³ is 6.24 meV/GPa. It's the crystal's change of volume at a fixed number of sites. An atom's listed neighbours are only its nearest, and may leave out bonds that are over about a tenth longer. Under biaxial strain the crystal is a film on the named plane with a free face, and under uniaxial stress a bar along the named direction with free sides, both by linear elasticity.", "notes": ["In this host the slopes under biaxial strain or uniaxial stress may depend on the k-mesh. In three of eight repeats on a finer k-mesh in non-cubic metals, a single defect's slope under biaxial strain or uniaxial stress moved by 12 to 17%, while its volume held.", "In r²SCAN the program doubted the state or energy of the defect (carriers_across_gap).", "In RPBE the program doubted the state or energy of the defect (carriers_across_gap).", "At some strains the program doubted the state or energy of the defect (carriers_across_gap)."], "host_crystal": {"space_group": "P-6m2", "a_b_c_Å": {"PBEsol": [2.924, 2.924, 2.871], "r²SCAN": [2.936, 2.936, 2.885], "RPBE": [2.964, 2.964, 2.913]}, "volume_per_atom_Å3": {"PBEsol": 10.63, "r²SCAN": 10.77, "RPBE": 11.08}, "bulk_modulus_GPa": {"PBEsol": 359, "r²SCAN": 356, "RPBE": 319}, "elastic_constants_in_PBEsol_GPa": {"C11": 666, "C12": 216, "C13": 156, "C33": 852, "C44": 254, "C66": 225}}, "structure_in_PBEsol": {"point_group_within_0.04_Å": "-6m2", "in_words": "One Ti has 6 N at 2.22 Å, and lies on a site of Ta, which in the perfect crystal has 6 neighbours at a mean 2.22 Å.", "nearest_atoms_Å": ["Ti 0.00 0.00 0.00", "N 0.00 1.69 -1.44", "N 1.46 -0.84 -1.44", "N -1.46 -0.84 -1.44", "N 0.00 1.69 1.44", "N 1.46 -0.84 1.44", "N -1.46 -0.84 1.44"]}, "Bader_charges_and_volumes_in_PBEsol": "Ti +1.46 e and 8.7 Å³; the perfect host's N -1.57 e and 9.6 Å³; the perfect host's Ta +1.57 e and 11.6 Å³", "elastic_dipole_eV": {"PBEsol": [-3.4, -3.4, -5.6, 0.0, 0.0, 0.0], "r²SCAN": [-2.8, -2.8, -5.6, 0.0, 0.0, 0.0], "RPBE": [-2.7, -2.7, -4.7, 0.0, 0.0, 0.0]}, "relaxation_volume_Å3": {"PBEsol": -1.8, "r²SCAN": -1.6, "RPBE": -1.7}, "slopes_of_the_formation_energy": {"meV_per_%_of_biaxial_strain": {"(0 0 1)": {"PBEsol": 48, "r²SCAN": 36, "RPBE": 39}}, "meV_per_%_of_strain_under_uniaxial_stress": {"[1 0 0]": {"PBEsol": 17, "r²SCAN": 13, "RPBE": 14}}}, "agreement_of_the_methods": "Each of the defect's volumes and slopes has 3 methods. Of the 3 that aren't close to zero, they agree on every sign, and their range is a median 24% of the largest size.", "series_in_PBEsol": {"hydrostatic_pressure": {"volume_change_%": [-1.5, 0.0, 1.5], "pressure_GPa": [5.57, 0.0, -5.19], "defect": {"change_in_formation_energy_meV": [-65, 0, 57], "mean_distance_from_Ti_to_its_6_nearest_N_Å": [2.203, 2.216, 2.229]}}, "biaxial_strain_on_(0 0 1)": {"strain_%": [-2.0, -1.0, 0.0, 1.0, 2.0], "stress_GPa": [-17.87, -8.59, 0.0, 7.93, 15.24], "volume_change_per_unit_strain": 1.63, "defect": {"change_in_formation_energy_meV": [-122, -55, 0, 42, 71], "mean_distance_from_Ti_to_its_6_nearest_N_Å": [2.193, 2.205, 2.216, 2.227, 2.239]}}, "uniaxial_stress_along_[1 0 0]": {"strain_%": [-1.0, 0.0, 1.0], "stress_GPa": [-6.01, 0.0, 5.63], "volume_change_per_unit_strain": 0.58, "defect": {"change_in_formation_energy_meV": [-15, 0, 19], "mean_distance_from_Ti_to_its_6_nearest_N_Å": [2.212, 2.216, 2.22]}}}, "run_times": ["PBEsol relaxation, in the DFT code (96 atoms): 31 s on 32 vCPUs (Intel Xeon).", "PBEsol relaxation and search for lower states of the perfect supercell, in the DFT code (96 atoms): 102 s on 32 vCPUs (AMD EPYC).", "PBEsol relaxation and search for lower states, in the DFT code (96 atoms): 326 s on 32 vCPUs (AMD EPYC).", "PBEsol relaxations and searches for lower states under strain of the perfect supercell, in the DFT code, 3 runs (96 atoms): 244 to 500 s each on 32 vCPUs (AMD EPYC).", "PBEsol relaxations and searches for lower states under strain, in the DFT code, 3 runs (96 atoms): 741 to 2,186 s each on 32 vCPUs (Intel Xeon).", "r²SCAN relaxation and search for lower states of the perfect supercell, in the DFT code (96 atoms): 177 s on 32 vCPUs (AMD EPYC).", "r²SCAN relaxation and search for lower states, in the DFT code (96 atoms): 705 s on 32 vCPUs (Intel Xeon).", "RPBE relaxation and search for lower states of the perfect supercell, in the DFT code (96 atoms): 99 s on 32 vCPUs (AMD EPYC).", "RPBE relaxation and search for lower states, in the DFT code (96 atoms): 276 s on 32 vCPUs (AMD EPYC)."]}